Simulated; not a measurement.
{"material": "amorphous SiO₂/largely crystalline HfO₂ with an oxide layer of U, at 10.9×10¹⁴ cations/cm²", "family": "thinner and thicker dipole layers between amorphous silica and largely crystalline hafnia", "design": {"dopant": "U", "codopant": null, "share": 50, "cations": 12}, "added_cations_1e14_per_cm2": {"U": 10.88}, "method": "Learned potentials made this structure. NEP89 quenched the two films, and PET-MAD relaxed them, and then, with every mass set to 25 u, melted the middle of the stack at 5000 K, held it at 3200 K for 4.5 ps, cooled it to 1400 K in 9 ps and then to 100 K, and relaxed it. r²SCAN at 500 eV (PAW, Γ point, dipole correction) then relaxed it for up to 12 steps, towards 0.12 eV/Å. Atoms tagged 0 stayed where the potentials put them, and those tagged 2 moved as one body. The undoped stacks' and crystalline oxides' values were calculated beforehand in the DFT code, with the same PAW files. A threshold shift is the vacuum step of a blank, which is the same stack with a layer of HfO₂, less this stack's. The blank's layer has as many cations as this one. What HSE06 adds to the blank is taken from a blank with eight. No cell was tested for whether bonds still join the silica to the hafnia.", "check_against_measurements": "At this dose the method failed its check. With La, Al and Y, mean shifts from the blank were 0.37 V off, where predicting no shift gives 0.29, though the three came out in the measured order. From the stack with no layer, which wasn't the check's zero, they were 0.20 V off. The measured values were interpolated or scaled from other doses, and the other elements and quantities are unchecked at this one. No measured shift was compared for U.", "limits": "There is no silicon channel, gate metal or fixed charge, and the layer was put at the interface by hand. The potentials have no explicit long-range electrostatics. PET-MAD's energies favour large dipoles more than r²SCAN's do, so it probably exaggerates differences between layers. The slab's free faces can set its gap. The melt's height is fixed by an assumed volume for each oxide, which the added thickness mostly repeats.", "note": "This is one small glass. Its step scatters from glass to glass by 0.6 to 1.2 V, depending on the layer, so only the mean of many is a prediction. A state's shares are as the DFT code divides it among the atoms, and another division would give other shares.", "zero_of_the_shifts": "The blank only adds HfO₂ to HfO₂, which should shift nothing, yet its vacuum step lies 0.41 ± 0.05 V from that of the stack with no layer, for an unknown cause. So the zero of these shifts is unsure by about that much, and those from the blank were mostly more negative than the measured ones. This layer's mean shift is negative from the blank and positive from the stack with no layer, so the calculation doesn't show which way it moves a threshold.", "threshold_shift_of_all_cells_V": {"mean": -0.301, "standard_error": 0.068, "cells": 117, "mean_from_the_stack_with_no_layer": 0.096}, "r2SCAN": {"vacuum_step_hafnia_less_silica_eV": -2.088, "slab_gap_eV": 1.403, "highest_filled_state_shares": {"Si": 0.03, "O": 0.94, "Hf": 0.0, "U": 0.03}, "lowest_empty_state_shares": {"Si": 0.0, "O": 0.1, "Hf": 0.0, "U": 0.9}, "threshold_shift_V": 0.773, "largest_force_left_eV_per_angstrom": 0.113, "dopants": {"U": {"effective_coordination_number": 4.69, "oxygen_bond_angstrom": 2.021, "share_of_its_oxygens_on_Si": 0.21, "share_of_its_oxygens_on_Hf": 0.44}}, "Si_O_Si_bridges": 41, "oxygens_on_one_Si": 14, "O_O_bonds": 0}, "structure_from_the_learned_potentials": {"cell_angstrom": [10.5, 10.5, 33.0], "elements": "Si Si Si Si O Si O O O O O O O O Si O Si O O O O Si Si O Si O Si Si O Si O Si O O Si O O Si Si O Si O O O Si O Si O O O O O O O O Si O O O Si O O O O O O Si O O O Si O O O O Hf Hf Hf O O Hf O Hf O Hf O O Hf O O Hf Hf O O Hf Hf O O Hf Hf O O O O Hf O O Hf O Hf O O Hf O O O O O O O Hf O O O O Hf Hf O O O O O Hf Hf O O O O O O O O Hf Hf O O U O O O O O O O U O O O O O O U O U U O U U O U O U U O O O O O O O U O O O U O O O O O O O", "tags": "101101010100101010011001100100000010100100011100110111110010110101011110122222222111122111122121111111221112212121212212111211212211122212122222111111111111111111111111111111111111111111111111", "positions_angstrom": [[4.617, 7.166, 18.288], [0.029, 0.477, 6.436], [4.789, 1.447, 11.153], [2.041, 0.974, 10.286], [0.359, 4.674, 5.797], [9.605, 2.33, 11.129], [9.82, 3.483, 7.819], [6.929, 9.802, 12.273], [0.684, 6.24, 8.006], [5.321, 1.435, 12.653], [0.181, 1.954, 5.784], [3.672, 9.9, 8.088], [10.308, 7.249, 10.397], [10.15, 7.222, 5.808], [4.688, 3.929, 9.688], [7.643, 7.976, 5.886], [10.38, 6.003, 9.396], [6.54, 6.491, 7.684], [8.519, 3.264, 5.516], [5.165, 0.126, 10.231], [5.987, 1.925, 17.827], [5.299, 6.483, 8.696], [2.772, 0.63, 7.486], [5.93, 5.386, 21.973], [8.262, 10.154, 11.496], [7.267, 3.893, 7.738], [9.726, 9.904, 8.957], [8.526, 4.716, 16.729], [4.418, 3.445, 8.187], [9.18, 8.419, 6.312], [9.658, 9.838, 5.636], [4.358, 3.107, 6.617], [4.987, 6.878, 5.605], [2.139, 1.494, 8.715], [2.075, 4.818, 11.162], [1.559, 10.446, 6.644], [1.329, 8.471, 12.269], [0.732, 6.16, 6.376], [6.57, 6.749, 6.095], [4.907, 7.997, 9.441], [3.713, 6.039, 6.268], [9.44, 8.628, 7.931], [3.912, 6.239, 7.872], [3.235, 4.25, 10.248], [4.164, 9.49, 9.588], [1.824, 3.92, 12.477], [8.556, 4.02, 8.693], [9.779, 0.637, 7.88], [5.464, 2.764, 10.46], [2.57, 6.278, 11.706], [2.232, 6.563, 5.875], [0.581, 1.656, 10.749], [5.554, 5.312, 9.763], [8.372, 10.04, 9.854], [8.681, 3.022, 9.962], [0.14, 8.589, 11.21], [7.074, 5.351, 5.445], [8.817, 5.601, 9.016], [9.488, 4.292, 18.013], [9.993, 3.36, 6.207], [0.722, 4.894, 10.241], [3.176, 1.711, 11.175], [3.708, 4.437, 5.92], [0.438, 9.643, 9.961], [3.584, 1.677, 6.528], [9.252, 4.224, 15.351], [7.146, 3.866, 6.113], [4.517, 9.502, 13.826], [2.757, 9.911, 10.381], [8.718, 1.174, 11.81], [1.83, 7.07, 12.911], [5.812, 2.971, 5.883], [9.587, 9.32, 16.707], [0.754, 6.67, 27.502], [7.758, 6.67, 27.495], [4.258, 0.051, 26.024], [6.007, 2.716, 27.125], [7.757, 0.053, 26.026], [6.007, 4.186, 25.732], [9.509, 6.715, 25.539], [9.506, 2.715, 27.132], [6.008, 0.064, 22.138], [2.557, 1.52, 23.458], [7.851, 2.816, 23.344], [7.743, 9.445, 22.335], [6.008, 6.714, 25.539], [9.508, 4.187, 25.741], [5.254, 3.951, 17.868], [6.179, 8.126, 21.714], [5.878, 2.84, 21.807], [4.31, 4.212, 22.334], [7.758, 5.301, 26.022], [7.753, 3.863, 27.552], [4.26, 8.036, 23.311], [0.757, 5.303, 26.028], [0.815, 9.471, 21.887], [4.265, 2.844, 23.797], [0.138, 7.225, 18.14], [9.882, 2.663, 19.217], [9.634, 1.586, 23.341], [0.822, 2.813, 23.444], [2.785, 2.776, 21.783], [2.504, 1.467, 25.542], [2.506, 9.439, 25.741], [0.849, 4.211, 21.933], [0.813, 5.595, 23.875], [4.461, 8.157, 19.562], [0.755, 0.053, 26.028], [6.009, 1.463, 25.542], [6.048, 6.867, 23.404], [2.503, 6.718, 25.544], [3.36, 7.228, 17.192], [4.257, 5.302, 26.023], [9.679, 2.741, 21.451], [4.259, 6.668, 27.498], [7.693, 5.561, 23.88], [9.506, 9.438, 25.736], [4.258, 3.861, 27.55], [9.006, 7.797, 21.742], [6.008, 9.436, 25.735], [5.925, 1.562, 23.459], [7.78, 0.368, 23.906], [1.981, 9.252, 18.066], [0.756, 1.421, 27.503], [9.505, 5.094, 22.261], [9.456, 6.746, 23.475], [2.507, 2.715, 27.128], [6.934, 9.958, 17.473], [7.756, 9.112, 27.552], [0.754, 9.113, 27.553], [7.724, 8.092, 23.83], [4.266, 5.572, 23.914], [2.467, 6.885, 23.324], [2.506, 7.966, 27.129], [4.258, 9.11, 27.552], [0.757, 3.863, 27.555], [4.216, 0.328, 23.893], [7.757, 1.42, 27.502], [8.121, 7.824, 18.923], [4.256, 1.419, 27.497], [2.507, 4.188, 25.739], [9.506, 1.466, 25.545], [6.007, 7.964, 27.125], [9.506, 7.964, 27.125], [3.812, 3.671, 16.675], [9.382, 9.105, 12.046], [6.033, 0.072, 14.087], [2.617, 5.334, 21.992], [7.138, 8.751, 14.988], [1.61, 4.481, 15.43], [9.677, 3.502, 12.251], [5.852, 7.489, 17.264], [7.851, 2.6, 19.773], [2.847, 7.533, 14.11], [6.856, 0.827, 19.032], [0.825, 0.301, 23.85], [7.612, 10.123, 20.205], [9.529, 0.016, 22.072], [1.962, 4.932, 18.242], [1.075, 7.406, 15.814], [0.952, 0.97, 19.652], [9.568, 6.966, 19.832], [1.653, 10.414, 15.849], [7.72, 4.035, 21.71], [2.805, 1.934, 19.811], [0.842, 2.325, 17.287], [0.282, 4.092, 13.872], [3.068, 8.946, 15.61], [7.342, 1.139, 14.643], [4.355, 9.228, 21.433], [3.586, 1.694, 14.891], [0.348, 10.079, 18.03], [2.288, 2.189, 16.038], [0.518, 6.073, 20.595], [3.108, 1.343, 18.014], [4.376, 9.897, 16.432], [4.844, 5.658, 18.763], [0.742, 2.27, 14.44], [0.674, 8.054, 23.322], [4.325, 3.188, 19.652], [1.433, 6.039, 16.97], [4.516, 0.274, 20.094], [9.248, 0.897, 18.322], [8.564, 6.363, 16.548], [7.696, 8.229, 16.767], [7.96, 5.212, 20.236], [2.511, 8.172, 21.577], [2.467, 0.211, 21.794], [0.096, 8.987, 20.051], [1.117, 3.454, 20.023], [6.994, 4.307, 16.965], [0.57, 6.157, 13.405]]}, "structure_after_r2SCAN": {"cell_angstrom": [10.5, 10.5, 33.0], "elements": "Si Si Si Si O Si O O O O O O O O Si O Si O O O O Si Si O Si O Si Si O Si O Si O O Si O O Si Si O Si O O O Si O Si O O O O O O O O Si O O O Si O O O O O O Si O O O Si O O O O Hf Hf Hf O O Hf O Hf O Hf O O Hf O O Hf Hf O O Hf Hf O O Hf Hf O O O O Hf O O Hf O Hf O O Hf O O O O O O O Hf O O O O Hf Hf O O O O O Hf Hf O O O O O O O O Hf Hf O O U O O O O O O O U O O O O O O U O U U O U U O U O U U O O O O O O O U O O O U O O O O O O O", "tags": "101101010100101010011001100100000010100100011100110111110010110101011110122222222111122111122121111111221112212121212212111211212211122212122222111111111111111111111111111111111111111111111111", "positions_angstrom": [[4.958, 7.04, 18.342], [0.029, 0.477, 6.436], [4.807, 1.424, 11.149], [2.061, 0.968, 10.284], [0.359, 4.674, 5.797], [9.632, 2.323, 11.142], [9.82, 3.483, 7.819], [6.986, 9.78, 12.344], [0.684, 6.24, 8.006], [5.353, 1.342, 12.655], [0.181, 1.954, 5.784], [3.672, 9.9, 8.088], [10.316, 7.202, 10.44], [10.15, 7.222, 5.808], [4.698, 3.916, 9.682], [7.643, 7.976, 5.886], [10.381, 5.989, 9.388], [6.54, 6.491, 7.684], [8.519, 3.264, 5.516], [5.175, 0.107, 10.233], [6.324, 1.798, 18.104], [5.299, 6.483, 8.696], [2.772, 0.63, 7.486], [6.355, 5.237, 22.043], [8.303, 10.147, 11.515], [7.267, 3.893, 7.738], [9.726, 9.904, 8.957], [8.82, 4.547, 16.818], [4.418, 3.445, 8.187], [9.18, 8.419, 6.312], [9.658, 9.838, 5.636], [4.358, 3.107, 6.617], [4.987, 6.878, 5.605], [2.139, 1.494, 8.715], [2.067, 4.78, 11.118], [1.559, 10.446, 6.644], [1.323, 8.385, 12.332], [0.732, 6.16, 6.376], [6.57, 6.749, 6.095], [4.9, 7.991, 9.449], [3.713, 6.039, 6.268], [9.44, 8.628, 7.931], [3.912, 6.239, 7.872], [3.233, 4.213, 10.23], [4.164, 9.481, 9.58], [1.875, 3.873, 12.458], [8.556, 4.02, 8.693], [9.779, 0.637, 7.88], [5.466, 2.758, 10.484], [2.54, 6.235, 11.67], [2.232, 6.563, 5.875], [0.597, 1.627, 10.766], [5.548, 5.305, 9.762], [8.384, 10.032, 9.879], [8.715, 3.059, 10.001], [0.168, 8.554, 11.222], [7.074, 5.351, 5.445], [8.817, 5.601, 9.016], [9.802, 4.1, 18.078], [9.993, 3.36, 6.207], [0.704, 4.85, 10.231], [3.197, 1.69, 11.191], [3.708, 4.437, 5.92], [0.437, 9.602, 9.965], [3.584, 1.677, 6.528], [9.438, 3.95, 15.426], [7.146, 3.866, 6.113], [4.574, 9.402, 13.866], [2.758, 9.903, 10.385], [8.728, 1.174, 11.818], [1.882, 6.991, 12.936], [5.812, 2.971, 5.883], [9.876, 9.116, 16.836], [1.183, 6.528, 27.59], [8.186, 6.528, 27.583], [4.686, -0.091, 26.113], [6.435, 2.574, 27.213], [8.185, -0.089, 26.114], [6.435, 4.044, 25.821], [9.937, 6.572, 25.628], [9.934, 2.573, 27.22], [6.447, -0.044, 22.167], [2.974, 1.361, 23.556], [8.251, 2.652, 23.473], [8.161, 9.316, 22.413], [6.436, 6.572, 25.628], [9.936, 4.044, 25.829], [5.538, 3.785, 17.96], [6.578, 7.986, 21.802], [6.307, 2.688, 21.887], [4.721, 4.059, 22.391], [8.186, 5.159, 26.11], [8.181, 3.721, 27.641], [4.677, 7.894, 23.386], [1.186, 5.161, 26.116], [1.213, 9.323, 21.964], [4.684, 2.698, 23.865], [0.546, 7.0, 18.247], [10.295, 2.519, 19.285], [10.052, 1.45, 23.454], [1.24, 2.669, 23.559], [3.171, 2.622, 21.886], [2.932, 1.324, 25.631], [2.934, 9.297, 25.829], [1.239, 4.083, 22.057], [1.234, 5.447, 23.953], [4.814, 8.017, 19.629], [1.183, -0.089, 26.116], [6.437, 1.321, 25.63], [6.469, 6.708, 23.494], [2.931, 6.575, 25.632], [3.75, 7.122, 17.174], [4.685, 5.16, 26.112], [10.084, 2.637, 21.6], [4.687, 6.526, 27.586], [8.111, 5.399, 23.948], [9.934, 9.296, 25.824], [4.686, 3.719, 27.639], [9.467, 7.702, 21.831], [6.436, 9.293, 25.824], [6.35, 1.419, 23.545], [8.188, 0.209, 23.991], [2.351, 9.105, 18.189], [1.185, 1.278, 27.591], [9.92, 5.008, 22.327], [9.88, 6.625, 23.566], [2.935, 2.573, 27.216], [7.282, 9.832, 17.712], [8.184, 8.97, 27.641], [1.182, 8.971, 27.642], [8.145, 7.936, 23.898], [4.7, 5.428, 23.984], [2.883, 6.732, 23.416], [2.934, 7.823, 27.217], [4.686, 8.968, 27.64], [1.185, 3.721, 27.643], [4.643, 0.167, 23.956], [8.185, 1.278, 27.59], [8.531, 7.612, 18.975], [4.684, 1.277, 27.585], [2.935, 4.046, 25.827], [9.934, 1.324, 25.634], [6.436, 7.822, 27.213], [9.934, 7.822, 27.214], [4.146, 3.492, 16.697], [9.43, 9.113, 12.067], [6.098, 0.054, 14.121], [3.03, 5.188, 22.087], [7.321, 8.752, 15.15], [1.82, 4.304, 15.53], [9.768, 3.423, 12.344], [6.251, 7.35, 17.389], [8.28, 2.374, 19.947], [3.004, 7.394, 14.068], [7.234, 0.646, 19.25], [1.259, 0.147, 23.935], [8.097, 9.879, 20.301], [9.953, -0.113, 22.178], [2.308, 4.81, 18.252], [1.464, 7.468, 15.952], [1.312, 0.845, 19.781], [9.958, 6.802, 19.947], [1.909, 10.312, 16.044], [8.131, 3.884, 21.83], [3.168, 1.789, 19.946], [1.141, 2.158, 17.423], [0.448, 3.933, 13.937], [3.31, 8.798, 15.577], [7.402, 1.135, 14.656], [4.759, 9.077, 21.532], [3.893, 1.426, 15.01], [0.737, 9.945, 18.113], [2.572, 2.068, 16.11], [0.956, 6.026, 20.72], [3.438, 1.236, 18.146], [4.66, 9.671, 16.423], [5.122, 5.519, 18.797], [1.085, 2.128, 14.468], [1.1, 7.906, 23.41], [4.635, 3.128, 19.804], [1.808, 5.939, 16.993], [4.904, 0.118, 20.201], [9.631, 0.727, 18.43], [8.939, 6.182, 16.611], [8.038, 8.098, 16.816], [8.37, 5.004, 20.317], [2.932, 8.032, 21.673], [2.872, 0.068, 21.853], [0.502, 8.849, 20.108], [1.5, 3.341, 20.123], [7.282, 4.18, 17.106], [0.72, 6.045, 13.586]]}, "run_times": ["melt and quench of 2 cells with the learned potential PET-MAD, 64 runs (192 atoms): 3,184 to 7,906 s each on 4 vCPUs (AMD EPYC, Intel Xeon).", "r²SCAN relaxation, 128 runs (192 atoms): 1,016 to 10,690 s each on 16 vCPUs (AMD EPYC, Intel Xeon).", "HSE06 single point, 4 runs (192 atoms): 844 to 1,442 s each on 16 vCPUs (AMD EPYC)."]}